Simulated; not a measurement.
{"series": "Capture at the (+3/+2) level of Li_Ga in β-Ga₂O₃, alone and with a neighbouring defect", "what_changes": "the neighbour", "about": "These values are gathered from the members' own records, and the series may have further members that aren't given here. A pair of members is compared in the methods that have both. The methods disagree on it if two put it in opposite orders, each by more than any stated margin, and it's otherwise too close to tell if one is within that margin. Signs are counted likewise. A percentage is null where the mean size is within the margin. Agreement between methods doesn't show that they're right.", "quantities": [{"quantity": "the level above the valence band, in eV", "methods_and_checks": ["DFT, in supercells of 120 to 224 sites, with the screened hybrid HSE06, r²SCAN with 1/ε∞ of exact exchange (DD-r²SCAN), the middle-range hybrid HISS and plain r²SCAN. Each has its own band edges and its own curves, along the line between the two charges' minima. A small v is a vacancy. HSE06's levels passed their lab check, missing 55 measured ones, mostly in Si, Ge and GaN, by 0.13 eV on average (10% of the gap), while HISS's and r²SCAN's failed it. HSE06's differences within a host missed by 0.14 eV, nearly their own mean size, its only three in oxides were about 0.4 eV too shallow, and no gate oxide or silicon nitride was checked."], "members": [{"member": "Li_Ga–N_O", "note": "It lies on site 1 of Ga's 2 kinds (4 O at a mean 1.84 Å in the crystal) and site 3 of O's 3 kinds (3 Ga at a mean 1.87 Å in the crystal). Its own record has further notes. In Li_Ga–N_O(+3), Li has left its site. In Li_Ga–N_O(+3), N has left its site. In Li_Ga–N_O(+2), Li has left its site. In Li_Ga–N_O(+2), N has left its site.", "HSE06": 1.86, "DD-r²SCAN": 2.42, "HISS": 2.41, "r²SCAN": 0.93}, {"member": "Li_Ga–S_O", "note": "It lies on site 2 of Ga's 2 kinds (6 O at a mean 2.00 Å in the crystal) and site 2 of O's 3 kinds (4 Ga at a mean 2.01 Å in the crystal). +3 is never the stable charge. Its own record has further notes. In Li_Ga–S_O(+3), Li has left its site. In Li_Ga–S_O(+3), S has left its site. In Li_Ga–S_O(+2), Li has left its site. In Li_Ga–S_O(+2), S has left its site. Its +3 is a form that was reached from a neighbouring charge, 0.19 eV (5% of the gap) under the search's, and other members may have such a form uncounted.", "HSE06": 1.77, "DD-r²SCAN": 2.52, "HISS": 2.36, "r²SCAN": 0.92}], "agreement": {"margin": 0.03, "all methods": {"on_each_member's_sign": {"agree": 2, "disagree": 0}, "on_each_pair's_order": {"agree": 0, "disagree": 1}}, "DD-r²SCAN against HSE06": {"on_each_member's_sign": {"agree": 2, "disagree": 0}, "on_each_pair's_order": {"agree": 0, "disagree": 1}, "mean_difference": 0.655, "mean_absolute_difference_as_percent_of_the_mean_size": 36.1, "mean_absolute_difference_in_changes_between_members_as_percent_of_their_mean_size": 211.1}, "HISS against HSE06": {"on_each_member's_sign": {"agree": 2, "disagree": 0}, "on_each_pair's_order": {"agree": 1, "disagree": 0}, "mean_difference": 0.57, "mean_absolute_difference_as_percent_of_the_mean_size": 31.4, "mean_absolute_difference_in_changes_between_members_as_percent_of_their_mean_size": 44.4}, "r²SCAN against HSE06": {"on_each_member's_sign": {"agree": 2, "disagree": 0}, "on_each_pair's_order": {"agree": 0, "disagree": 0, "too_close_to_tell": 1}, "mean_difference": -0.89, "mean_absolute_difference_as_percent_of_the_mean_size": 49.0, "mean_absolute_difference_in_changes_between_members_as_percent_of_their_mean_size": 88.9}}}, {"quantity": "the mean of the two charges' relaxation energies, in eV", "methods_and_checks": ["DFT, in supercells of 120 to 224 sites, with the screened hybrid HSE06, r²SCAN with 1/ε∞ of exact exchange (DD-r²SCAN), the middle-range hybrid HISS and plain r²SCAN. Each has its own band edges and its own curves, along the line between the two charges' minima. A small v is a vacancy. These missed their lab check: 20 in HSE06, mostly in GaN, were too large by 0.17 eV on average (53% of their mean), as an offset and not a factor, though changes within a host were good to 28%."], "members": [{"member": "Li_Ga–N_O", "note": "It lies on site 1 of Ga's 2 kinds (4 O at a mean 1.84 Å in the crystal) and site 3 of O's 3 kinds (3 Ga at a mean 1.87 Å in the crystal). Its own record has further notes. In Li_Ga–N_O(+3), Li has left its site. In Li_Ga–N_O(+3), N has left its site. In Li_Ga–N_O(+2), Li has left its site. In Li_Ga–N_O(+2), N has left its site.", "HSE06": 1.66, "DD-r²SCAN": 1.76, "HISS": 1.8, "r²SCAN": 1.46}, {"member": "Li_Ga–S_O", "note": "It lies on site 2 of Ga's 2 kinds (6 O at a mean 2.00 Å in the crystal) and site 2 of O's 3 kinds (4 Ga at a mean 2.01 Å in the crystal). +3 is never the stable charge. Its own record has further notes. In Li_Ga–S_O(+3), Li has left its site. In Li_Ga–S_O(+3), S has left its site. In Li_Ga–S_O(+2), Li has left its site. In Li_Ga–S_O(+2), S has left its site. Its +3 is a form that was reached from a neighbouring charge, 0.19 eV (5% of the gap) under the search's, and other members may have such a form uncounted. r²SCAN's rests on an extended curve.", "HSE06": 1.73, "DD-r²SCAN": 1.82, "HISS": 1.86, "r²SCAN": 1.58}], "agreement": {"margin": 0.03, "all methods": {"on_each_member's_sign": {"agree": 2, "disagree": 0}, "on_each_pair's_order": {"agree": 1, "disagree": 0}}, "DD-r²SCAN against HSE06": {"on_each_member's_sign": {"agree": 2, "disagree": 0}, "on_each_pair's_order": {"agree": 1, "disagree": 0}, "mean_difference": 0.095, "mean_absolute_difference_as_percent_of_the_mean_size": 5.6, "mean_absolute_difference_in_changes_between_members_as_percent_of_their_mean_size": 14.3}, "HISS against HSE06": {"on_each_member's_sign": {"agree": 2, "disagree": 0}, "on_each_pair's_order": {"agree": 1, "disagree": 0}, "mean_difference": 0.135, "mean_absolute_difference_as_percent_of_the_mean_size": 8.0, "mean_absolute_difference_in_changes_between_members_as_percent_of_their_mean_size": 14.3}, "r²SCAN against HSE06": {"on_each_member's_sign": {"agree": 2, "disagree": 0}, "on_each_pair's_order": {"agree": 1, "disagree": 0}, "mean_difference": -0.175, "mean_absolute_difference_as_percent_of_the_mean_size": 10.3, "mean_absolute_difference_in_changes_between_members_as_percent_of_their_mean_size": 71.4}}}, {"quantity": "the classical barrier to capturing an electron, in eV, where the level is in the gap and the curves give one under 2.5", "methods_and_checks": ["DFT, in supercells of 120 to 224 sites, with the screened hybrid HSE06, r²SCAN with 1/ε∞ of exact exchange (DD-r²SCAN), the middle-range hybrid HISS and plain r²SCAN. Each has its own band edges and its own curves, along the line between the two charges' minima. A small v is a vacancy. These missed their lab check: half of 16 in HSE06 were 0.12 to 2.3 eV where the measured activation energy is under 0.09, so a high one doesn't show that the real capture is slow."], "members": [{"member": "Li_Ga–N_O", "note": "It lies on site 1 of Ga's 2 kinds (4 O at a mean 1.84 Å in the crystal) and site 3 of O's 3 kinds (3 Ga at a mean 1.87 Å in the crystal). Its own record has further notes. In Li_Ga–N_O(+3), Li has left its site. In Li_Ga–N_O(+3), N has left its site. In Li_Ga–N_O(+2), Li has left its site. In Li_Ga–N_O(+2), N has left its site. HSE06's, DD-r²SCAN's, HISS's and r²SCAN's rest on an extended curve.", "HSE06": 0.08, "r²SCAN": 0.08}, {"member": "Li_Ga–S_O", "note": "It lies on site 2 of Ga's 2 kinds (6 O at a mean 2.00 Å in the crystal) and site 2 of O's 3 kinds (4 Ga at a mean 2.01 Å in the crystal). +3 is never the stable charge. Its own record has further notes. In Li_Ga–S_O(+3), Li has left its site. In Li_Ga–S_O(+3), S has left its site. In Li_Ga–S_O(+2), Li has left its site. In Li_Ga–S_O(+2), S has left its site. Its +3 is a form that was reached from a neighbouring charge, 0.19 eV (5% of the gap) under the search's, and other members may have such a form uncounted."}]}, {"quantity": "the classical barrier to capturing a hole, in eV, where the level is in the gap and the curves give one under 2.5", "methods_and_checks": ["DFT, in supercells of 120 to 224 sites, with the screened hybrid HSE06, r²SCAN with 1/ε∞ of exact exchange (DD-r²SCAN), the middle-range hybrid HISS and plain r²SCAN. Each has its own band edges and its own curves, along the line between the two charges' minima. A small v is a vacancy. These missed their lab check: half of 16 in HSE06 were 0.12 to 2.3 eV where the measured activation energy is under 0.09, so a high one doesn't show that the real capture is slow."], "members": [{"member": "Li_Ga–N_O", "note": "It lies on site 1 of Ga's 2 kinds (4 O at a mean 1.84 Å in the crystal) and site 3 of O's 3 kinds (3 Ga at a mean 1.87 Å in the crystal). Its own record has further notes. In Li_Ga–N_O(+3), Li has left its site. In Li_Ga–N_O(+3), N has left its site. In Li_Ga–N_O(+2), Li has left its site. In Li_Ga–N_O(+2), N has left its site.", "HSE06": 0.01, "DD-r²SCAN": 0.07, "HISS": 0.06, "r²SCAN": 0.05}, {"member": "Li_Ga–S_O", "note": "It lies on site 2 of Ga's 2 kinds (6 O at a mean 2.00 Å in the crystal) and site 2 of O's 3 kinds (4 Ga at a mean 2.01 Å in the crystal). +3 is never the stable charge. Its own record has further notes. In Li_Ga–S_O(+3), Li has left its site. In Li_Ga–S_O(+3), S has left its site. In Li_Ga–S_O(+2), Li has left its site. In Li_Ga–S_O(+2), S has left its site. Its +3 is a form that was reached from a neighbouring charge, 0.19 eV (5% of the gap) under the search's, and other members may have such a form uncounted.", "HSE06": 0.0, "HISS": 0.04}]}]}